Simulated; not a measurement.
{"film": "amorphous Ga–Zn oxide (Ga:Zn = 5:1)", "defect": "one added H", "method": "Plane-wave PAW DFT in VASP 6.6.1, with the potentials In_d, Ga_d_GW, Zn, O and H, at 450 eV, in a periodic amorphous cell of about 72 metal atoms, made self-consistent at the one k-point (¼, ¼, ¼). Each run begins with a rough one in PBEsol, which in a charged cell gives a BRMIX warning, as it starts from neutral atoms. Every run is a single point at a structure that r²SCAN relaxed in our DFT code, in a cell that a learned potential had quenched. A defect's structure is a minimum from a search about one site. It needn't be the lowest there, nor its charge the stable one. The cell has one defect for about 100 O, and a uniform background cancels any charge. Its O are matched to the perfect film's by the least movement, which also names any vacant site, and a distance from the defect is from the nearest of that site and its H. r²SCAN and LAK are meta-GGAs, and HSE06 is a screened hybrid. A shift is a core electron's binding energy, as XPS sees it, less its element's mean in the perfect cell. An initial-state shift has no hole, and is that of the depth of r²SCAN's 1s level, for the metals too. A shift with the hole comes from the cost in total energy of taking an electron from one atom's O 1s, In 3d, Ga 2p or Zn 2p shell and out of the cell, while the valence electrons relax, without spin, and the atoms and the other core electrons are held. That cost less the 1s level's depth is set against its mean over eight O, or two atoms of that metal, drawn at random from the perfect cell, and the difference is added to the initial-state shift. A defect's cell is aligned with the perfect one on the levels of the half of the atoms that lie furthest from the defect. The atoms described are any hydroxyl's O, the nearest metal to any H on metal and, where electrons are trapped, the nearby metal or pair of metals whose spheres gain most s electrons in r²SCAN. Beside an H, those must also match the metals that hold the electrons in our DFT code. If that leaves no O or no metal, the most changed one is added, which is that within 4 Å whose 1s level the defect moves most, up or down. In, Ga and Zn count as bonded to O within 2.65, 2.35 and 2.5 Å, and to H within 2.45, 2.2 and 2.25, and H to O within 1.3.", "film's_making": "The film is modelled by 8 cubic, periodic and stoichiometric cells of 174 atoms, with no surface and no hydrogen of their own. A learned potential cooled each from a melt, at 10 K/ps from 1,900 to 700 K, at no pressure. r²SCAN relaxed the cells to zero pressure, though a cube keeps a shear stress of about 1 GPa, and aged them: it put a vacancy (neutral, and +2) or a proton at each O, or a hydride beside each metal atom, relaxed, undid that and relaxed again, and kept any form that was over 0.04 eV lower with no O–O or metal–metal bond. A wider search can still find lower ones. A sputtered or ALD film isn't made so, and its structure may differ.", "known_errors": "An initial-state shift can have the wrong sign beside a defect: in our first 450 or so defects, r²SCAN's hole added 0.4 to 1.0 eV at a hydroxyl, and took 0.3 to 1.0 eV from a metal with trapped electrons, 0.2 ± 0.1 from a hydride's metal and 0.1 ± 0.2 from an O beside a vacancy. Beside a charged defect that was alone, with no free carriers, the shifts would be roughly 0.2 eV higher for each positive charge and lower for each negative one, which can be 100% of them, and that isn't added. The few drawn atoms leave the zero of the shifts with a hole unsure by about 0.04 eV, or 8% of a shift of 0.5 eV. In five defects' cells, a cutoff of 600 eV or four k-points moved r²SCAN's shifts by at most 0.01 eV, or 2% of their mean size. Between gases, such shifts were within about 5% of those of PySCF with all electrons, though each metal had only two or three gases. No larger cell was tried, and no second code has repeated a film.", "lab_check": "Against hydroxyls' measured O 1s shifts in eight crystalline hydroxides and oxyhydroxides, r²SCAN's were 14% (0.16 eV) off on average, mostly too small, which passes our bar of 25%. LAK's and HSE06's were 12% off. In amorphous InGaZnO₄, ZnGa₂O₄ and ZnAl₂O₄, seven separations of O 1s from a metal's line, less the same in that metal's own oxide, were 92% (0.23 eV) off in r²SCAN, which misses that bar, though the sources themselves scatter by 0.1 to 0.3 eV. The shifts of metal–metal bonds in GaSe and InSe had the right sign and were 33% too small, but are too few for a test. No shift at a vacancy or a hydride was checked.", "series": "XPS shifts: added H atoms in amorphous Ga–Zn oxide (Ga:Zn = 5:1)", "cell": {"name": "cell 3, site 147", "atoms_with_no_defect": "Ga60 Zn12 O102", "side_Å": 12.83, "film's_density_g/cm³": 5.2}, "charge": "+1", "hydrogen_is": "a hydroxyl", "atoms_within_4_Å_of_the_defect_or_described_below,_by_their_numbers_in_this_cell,_xyz_in_Å": "H 174: 0.00 0.00 0.00; O 173: 0.82 -0.29 0.46; O 142: -1.72 0.21 -0.56; Ga 17: 2.19 0.69 -0.30; Zn 61: -1.66 -1.63 0.50; O 134: 1.82 -0.04 -2.05; Zn 64: 1.41 -2.25 0.99; Ga 15: -1.91 -0.46 -2.30; O 170: -1.93 -0.93 2.31; O 144: -0.34 -3.15 0.46; Ga 26: -3.03 1.32 0.17; O 111: 1.05 -1.47 2.79; O 76: -0.30 3.21 0.83; O 72: 2.19 2.41 -0.72; O 133: -1.98 -2.22 -1.70; Ga 7: -0.53 -0.52 3.35; Ga 19: 2.09 -1.89 -1.99; O 153: -0.79 0.46 -3.50; O 146: 0.06 1.22 3.42; O 79: 0.56 -2.56 -2.58; O 86: 2.80 1.23 2.14; Ga 50: -0.82 2.63 2.56; O 132: -2.50 2.07 2.02; O 145: -0.47 3.24 -1.99; O 108: 3.83 -0.14 -0.17; O 124: 2.44 -2.94 -0.48; Ga 41: 1.51 3.54 0.48", "atoms": [{"line": "O 1s of atom 173", "is": "a hydroxyl's O", "neighbours_(and_how_many_O_each_metal_has)": "Ga at 1.85 Å (4 O), Zn at 2.12 Å (4 O); H at 0.982 Å", "from_the_defect_Å": 0.98, "in_the_perfect_film": "Ga at 1.82 Å (4 O), Zn at 1.99 Å (5 O), Zn at 2.04 Å (6 O), Ga at 2.29 Å (5 O)", "moved_from_there_Å": 0.69, "initial-state_shift_in_r²SCAN_eV": 0.5, "of_which_the_change_from_the_perfect_film_eV": 0.95, "shift_with_the_hole_eV": {"r²SCAN": 1.09, "LAK": 1.23, "HSE06": 1.12}}, {"line": "Zn 2p of atom 64", "is": "the most changed metal within 4 Å", "neighbours": "O at 1.92, 2.00, 2.04 and 2.12 Å; nearest metal Ga at 3.08 Å", "from_the_defect_Å": 2.84, "in_the_perfect_film": "O at 1.93, 2.04, 2.07, 2.22, 2.40 and 2.41 Å; nearest metal Ga at 2.98 Å", "moved_from_there_Å": 0.46, "initial-state_shift_in_r²SCAN_eV": 0.67, "of_which_the_change_from_the_perfect_film_eV": 0.59, "shift_with_the_hole_eV": {"r²SCAN": 0.64, "LAK": 0.66, "HSE06": 0.67}}], "other_atoms_within_4_Å": {"columns": "the atom (and its neighbours), its distance from the defect in Å, its initial-state shift in r²SCAN, and the change in that from the perfect film, in eV", "rows": ["O 142 (Ga2Zn) 1.83 0.47 0.57", "Ga 17 (4 O) 2.32 -0.19 0.23", "Zn 61 (5 O) 2.37 0.16 0.18", "O 134 (Ga3) 2.74 0.02 0.47", "Ga 15 (4 O) 3.02 0.59 0.19", "O 170 (Ga2Zn) 3.15 0.14 0.24", "O 144 (Ga2Zn2) 3.20 0.38 0.50", "Ga 26 (5 O) 3.31 0.17 0.21", "O 111 (Ga3Zn) 3.33 0.68 0.23", "O 76 (Ga3) 3.33 0.30 0.08", "O 72 (Ga2) 3.34 -0.46 0.15", "O 133 (Ga3Zn) 3.43 0.33 0.07", "Ga 7 (4 O) 3.43 0.14 0.07", "Ga 19 (4 O, was 5 O) 3.45 -0.14 0.28", "O 153 (Ga3) 3.62 1.04 0.09", "O 146 (Ga2Zn) 3.63 0.34 0.06", "O 79 (Ga2Zn) 3.68 -0.40 0.24", "O 86 (Ga2) 3.73 0.01 0.01", "Ga 50 (4 O) 3.76 -0.02 -0.03", "O 132 (Ga3, was Ga3Zn) 3.82 0.08 0.02", "O 145 (Ga3) 3.83 0.12 0.06", "O 108 (Ga3) 3.84 0.14 0.26", "O 124 (Ga2Zn) 3.85 0.03 0.50", "Ga 41 (4 O) 3.88 -0.23 0.11"]}, "initial-state_shifts_in_r²SCAN_of_the_cell's_101_O_other_than_a_hydroxyl's": {"mean_change_from_the_perfect_film_of_the_16_within_4_Å_eV": 0.22, "greatest_eV": {"here": 1.04, "at_the_same_sites_in_the_perfect_film": 0.97}, "number_over_+0.8_eV": {"here": 3, "at_the_same_sites_in_the_perfect_film": 2}}, "rough_addition_to_the_shifts_beside_the_defect_if_it_were_alone,_with_no_background_or_free_carriers,_as_a_point_charge_in_the_film's_calculated_static_permittivity_eV": 0.24, "mean_seconds_for_one_hole_on_16_vCPUs,_with_the_last_two_starting_from_r²SCAN's_orbitals": {"the start in PBEsol": 312, "r²SCAN": 388, "LAK": 476, "HSE06": 3526}, "run_times": ["r²SCAN ground state, with core levels and field gradients, in VASP, 2 runs (174 to 175 atoms): 509 to 633 s each on 16 vCPUs (Intel Xeon).", "single points with a core hole in r²SCAN, then LAK, then HSE06, in VASP, 2 runs (175 atoms): 4,004 to 5,404 s each on 16 vCPUs (AMD EPYC).", "LAK ground state, with core levels and field gradients, in VASP (175 atoms): 800 s on 16 vCPUs (Intel Xeon).", "HSE06 ground state, with core levels and field gradients, in VASP (175 atoms): 2,715 s on 16 vCPUs (AMD EPYC)."]}